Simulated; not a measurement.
{"formula": "FeNi4Pt4", "space_group": "I4/mmm", "property": "magnetic moments under pressure", "method": {"name": "r²SCAN, from cells of slightly less and more volume with the shape and atoms relaxed, at 0 K", "program": "dft", "known_error": "In our tests of r²SCAN on three strongly magnetic metals, the net moment's fall with pressure was within 12% of the measured one in two of them, but three times too small in YFe₂, and in 29 crystals whose d ln m/d ln V was 1 or more, another meta-GGA found no magnetic order in half, and typically differed by a factor of two in the rest."}, "notes": ["The values leave out spin–orbit coupling.", "The remaining notes are on the crystal's structure and ground state.", "r²SCAN can give a metal moments that are too large, or that the real one lacks, and can choose the wrong order."], "structure": {"cell": {"a": 7.868, "c": 3.775}, "sites": [["Fe", "2a", 0, 0, 0], ["Ni", "8h", 0.3389, 0.3389, 0], ["Pt", "8i", 0.3198, 0, 0]], "relaxed_in": "r²SCAN", "starting_structure": "a calculated one from the Alexandria database"}, "values": {"log_moment_slope_with_log_volume": 0.56, "hydrostatic_bulk_modulus_GPa": 232}, "ground_state": {"method": "r²SCAN", "program": "dft", "energy_above_hull_meV_per_atom": 0, "magnetic_order": "ferromagnetic"}, "notes_on_the_results": {"notes": ["With 2% less and more volume (steps of 0.02 in ln V), and the shape and atoms relaxed, in the same magnetic order, the pressure changes by +4.87 and −4.41 GPa, which is a bulk modulus of 232 GPa. Each 1% of volume changes a by 0.34% and c by 0.32%.", "The integral of the spin density's size, which is 1.03 μB per atom, changes by −1.18% when squeezed and by +1.06% when stretched, so d ln m/d ln V is 0.56. The net moment changes by −0.082 and +0.071 μB per formula unit."]}, "run_times": {"this_property": ["r²SCAN relaxation in a fixed cell, 5 runs (9 atoms, 1,029 k-points, spin-polarised): from 19 s (1 step) to 33 s (3 steps) on 16 vCPUs (AMD EPYC), summing to 2.0 min."]}}